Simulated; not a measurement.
{"defect": "a vacancy of O", "passivant": "2 F", "place": "0.6 Å into the amorphous SiO₂ from interface 1, 4H-SiC(11-20) under SiO₂", "stack": "SiO₂ on 4H-SiC(11-20)", "series": ["the passivants of one O vacancy (at O215, a vacancy of O) in a stack of SiO₂ on 4H-SiC(11-20), by the passivant"], "model": "The clean cell has 247 atoms and is 10.7 × 10.1 Å in the plane. It repeats 15 Å of 4H-SiC and 11 Å of amorphous SiO₂, with no vacuum. In the plane the 4H-SiC has r²SCAN's lattice constant (a = 3.078 Å). The film is one small, fully bonded network of about 2.2 g/cm³, which stands in for the glass. Interface 1 has seven Si–O, four C–Si and three C–O bonds to the film. Interface 2 has seven Si–O, five C–Si and two C–O bonds to the film. The cell is one of 48 networks that were annealed by switching bonds under a model of springs, with four H atoms on chosen sorts of site. The learned potential PET-MAD relaxed the lowest, and r²SCAN chose among eight for a low energy, a clean gap, a small field in the channel and a usual density. The cell was aged until 47 anneals and pushes with PET-MAD proposed nothing that r²SCAN put 0.01 eV lower. r²SCAN then relaxed its atoms and its period. A real interface has many local structures, and this is only one.", "method": "Plane-wave PAW DFT in our DFT code, with waves that fade out about a cutoff of 510 eV and end at 561, the one k-point (¼, ¼, ¼) and 0.01 eV of Gaussian smearing. The meta-GGA r²SCAN and the screened hybrid HSE06 each relaxed all the atoms, at a fixed lattice. The learned potential PET-MAD, which knows no charge, relaxed 48 starts of the bare defect and 54 with the passivant, and proposed their forms. Rough neutral single points, and then the relaxed states' orbitals, suggested which charges could be stable with the Fermi level between about -1.6 and 4.7 eV on HSE06's scale below. No charge past ±4 was tried, nor past ±2 in a cell that differs from the clean one only by an O atom or an added H. r²SCAN relaxed the likeliest forms, and any that were built by rule, with the charge +2, +1 or 0 when bare and +4, +3, +2, +1 or 0 with the passivant. In each charge that the bare defect or the passivated one held, it also relaxed any new form among the lowest two that another learned potential found from those forms and 32 or more distortions. For the bare and the passivated defect that search had two rounds, whose starts and forms are counted together, repeats included. The second had more and other distortions, and handed up to twice as many forms to r²SCAN. HSE06 relaxed the lowest of them, and further starts. Each charge's lowest state was then solved again with a free spin and a search for lower electronic states. A charge counts only if it stays at the defect, and its periodic images are removed by this study's own solution of Komsa and Pasquarello's model for layered dielectrics. The single points are only of the charges that HSE06 holds. So small a cell can't show a shallow level. A layer's band edges are calculated apart, in the same functional on a k-mesh, and lined up by the potential at its inner atoms. They are the bulk material's, and lack a thin layer's confinement, though a monolayer's are those of the lone sheet. A crystal's have r²SCAN's shift from spin–orbit coupling, which nothing else has, and a glass's lie in the tails of its bands. No energy has vibrations or temperature.", "known_errors": "Against 10 measured activation energies of H₂'s reaction with dangling bonds and of the H's loss, with zero-point terms, HSE06 was 0.35 eV off on average (16% of their size). That missed our marks, but beat predicting no change between like cases. The others' mean misses were: HISS 0.36 eV (17%), r²SCAN 0.39 eV (18%). At the Si and Ge of a channel, its barriers counted from H₂ in the gas were on average 0.33 eV too low (21%), and its energies to free an H atom 0.48 eV too high (18%). Some of the measured barriers count from H₂ dissolved in the oxide, which could move that first error by 0.1 eV (6%) either way. Those are all in Si, SiGe, SiC or SiO₂, and no other material's, passivant's or step's energy was checked. r²SCAN's anharmonic X–H stretches were on average 2.6% from 12 measured ones, some of them on free surfaces. That failed our check, as it did no better between like cases than predicting no change. Against 10 measured levels of dangling bonds at Si and SiC under SiO₂, HSE06 was 0.58 eV off on average (28% of the gap). That failed our check, as it did no better between like cases than predicting no change. On Si its +1/0 levels were on average 0.31 eV too low (28%), and its 0/−1 levels 0.13 eV too high (12%). On SiC those of a C adatom over a second-layer C, which may not be the measured centre, were 2.01 eV too high (62%). On the hollow site, which was tried afterwards, its +1/0 level was 0.43 eV too low (13%), and its 0/−1 level 0.92 eV too high (28%). Against 46 measured levels of main-group defects in bulk crystals, placed in the middle of such stacks' channels, HSE06 gave a value for 43, and was 0.13 eV off on average (7% of the gap). That missed our marks, but beat predicting no change between like cases. Against 24 measured levels of transition metals placed likewise, HSE06 was 0.18 eV off on average (13% of the gap). That passed our check. Against 9 measured levels in insulators, which are less surely assigned, HSE06 gave a value for 7, and was 0.54 eV off on average (8% of the insulator's calculated gap), mostly too low. That missed our marks, but beat predicting no change between like cases. Against 36 measured valence offsets at insulators, HSE06 was 0.73 eV off on average (36% of their size), mostly too low. That missed our marks, but beat predicting no change between like cases. HSE06's isotropic hyperfine couplings were a median of 22% from 9 measured ones. That missed our marks, but beat predicting no change between like cases. A 4×4 k-mesh moved r²SCAN's formation energies of seven defects by up to 0.03 eV (about 1%) in a stack on Si that is 12 Å wide, and a Si vacancy's by 0.18 eV (about 5%) in one of 11 Å. The search for forms had one round unless the method says two, and it can miss a lower one, above all in a glass. After one round, a harder search put some charge over 0.1 eV lower in r²SCAN in 18 of 70 random defects, by 0.55 eV on average (19% of those formation energies) and up to 1.3. After two, a third round did so in 8 of 50 others, by 0.47 eV on average (23% of those formation energies) and up to 1.0. A state with fewer than two unpaired electrons had our DFT code's light search for lower electronic states, and its standard one lowered none of 180 such states. In 139 defects, VASP's r²SCAN levels on the same structures differed by 0.02 eV on average (0.8% of the first layer's HSE06 gap). In 73 cases drawn at random, a wider search from another seed found a passivated form over 0.1 eV lower in r²SCAN for 21, by up to 3.44 eV (74% of its binding energy). In 69 cases, VASP's r²SCAN binding energy on the same structures differed by 0.03 eV on average (0.5%).", "notes": ["The lone interstitial: In HSE06's charge −1 it brings the new bond Si167–F248.", "Bare: The defect may have further levels in its own layer's wider gap, since a charge whose orbital lies in the bands of 4H-SiC can't be kept on it here.", "With the passivant: In HSE06 these atoms have left their sites in the clean stack, by up to 1.9 Å: in charge +1, Si181. The energies and levels of such a charge include that rearrangement.", "With the passivant: In HSE06's charge +1 the defect's rebonding has left C150 short of a bond, about 3 Å away and 0.9 Å into the 4H-SiC from interface 1, 4H-SiC(11-20) under SiO₂. In charge +1 an unpaired electron is centred there. A carrier on such an atom counts as staying at the defect, but the place given and the model of the images don't follow it there. ", "With the passivant: The defect may have further levels in its own layer's wider gap, since a charge whose orbital lies in the bands of 4H-SiC can't be kept on it here.", "With the passivant: At a level outside the gap of 4H-SiC, one of the two charges would in time give its carrier to those bands. It stays at the defect here, since this thin cell's gap is wider or its own atoms hold it."], "conventions": "Edges, levels and orbitals count from each functional's own valence edge of 4H-SiC, where that layer comes nearest to the bare defect, though a lone interstitial inside that layer counts from the edge at its own place. A built-in field makes that edge vary with depth, which moves any energy that changes the charge. A binding energy is what it takes to remove the passivant, and a reaction energy is negative where passivation gives energy off. An energy at an edge or at mid-gap has the Fermi level there in 4H-SiC, and each defect in its lowest held charge. Atoms keep their numbers in the clean stack, added ones follow those, and z runs across the layers. Each near atom is at its periodic image nearest the defect, so a bond may cross the cell's edge. An IAO charge is an atom's charge in our DFT code's intrinsic atomic orbitals.", "band_edges_eV": {"HSE06": {"4H-SiC": {"valence": 0.0, "conduction": 3.13}, "amorphous SiO₂": {"valence": -2.39, "conduction": 5.08}}, "HISS": {"4H-SiC": {"valence": 0.0, "conduction": 3.67}, "amorphous SiO₂": {"valence": -2.72, "conduction": 5.82}}, "TASK": {"4H-SiC": {"valence": 0.0, "conduction": 2.96}, "amorphous SiO₂": {"valence": -2.21, "conduction": 6.28}}, "r²SCAN": {"4H-SiC": {"valence": 0.0, "conduction": 2.6}, "amorphous SiO₂": {"valence": -1.99, "conduction": 4.37}}, "G₀W₀ from HSE06, in the bulk crystal, on HSE06's scale, with no like correction to the defect's levels": {"known_error": "G₀W₀'s edges aren't shown to be better than the hybrids'. It has no vertex terms or vibrations, its gap of Si is 1.41 eV, or 26% over the 1.12 measured at room temperature, and a start from r²SCAN made seven crystals' gaps 6 to 15% narrower.", "4H-SiC": {"valence": -0.68, "conduction": 3.01}}}, "binding_energy_eV": {"against 2 free F atoms": {"with both in charge +1": {"HSE06": 8.06, "HISS": 8.53, "r²SCAN": 8.45}, "with both in charge 0": {"HSE06": 8.95, "HISS": 9.24, "r²SCAN": 9.45}, "at the valence edge": {"HSE06": 8.81, "HISS": 8.58, "r²SCAN": 9.45}, "at mid-gap": {"HSE06": 8.95, "HISS": 9.24, "r²SCAN": 9.45}, "at the conduction edge": {"HSE06": 8.95, "HISS": 9.24, "r²SCAN": 9.45}}, "against 2 separate atoms of interstitial F, as found at one place 5.4 Å into the amorphous SiO₂": {"at the valence edge, where HSE06 gives that the charge −1": {"HSE06": 7.24, "r²SCAN": 6.35}, "at mid-gap, where HSE06 gives that the charge −1": {"HSE06": 4.24, "r²SCAN": 3.74}, "at the conduction edge, where HSE06 gives that the charge −1": {"HSE06": 1.1, "r²SCAN": 1.14}}}, "reaction_energy_at_mid-gap_eV": {"exchanging atoms with F₂ molecules": {"HSE06": -7.39, "HISS": -7.94, "r²SCAN": -7.74}, "from 2 HF, giving off H₂": {"HSE06": -1.58, "HISS": -1.86, "r²SCAN": -2.11}}, "effect on the gap of 4H-SiC": {"bare, it has a deep level in the gap; with the passivant, it is neutral across the gap": ["HSE06", "HISS"], "bare, it is neutral across the gap; with the passivant, it is neutral across the gap": ["TASK", "r²SCAN"]}, "lowest_held_charges_as_the_Fermi_level_rises_through_that_gap": {"bare": {"HSE06": ["+2", "+1", "0"], "HISS": ["+2", "0"], "TASK": ["0"], "r²SCAN": ["0"]}, "passivated": {"HSE06": ["0"], "HISS": ["0"], "TASK": ["0"], "r²SCAN": ["0"]}}, "charge_transition_levels_eV": {"bare": {"+2/+1": {"HSE06": 0.0, "HISS": 0.33, "TASK": -0.42, "r²SCAN": -0.57}, "+1/0": {"HSE06": 0.13, "HISS": 0.33, "TASK": -0.17, "r²SCAN": -0.09}}, "passivated": {"+1/0": {"HSE06": -0.76, "HISS": -0.38, "TASK": -1.16, "r²SCAN": -1.09}}}, "agreement_of_the_functionals": {"spread_of_the_binding_energy_at_mid-gap": "0.50 eV, or 6% of HSE06's binding energy", "all_give_the_reaction_with_the_elements_one_sign": true}, "bare_at_mid-gap_in_HSE06": [{"charge": "0", "net_spin_moment_mu_B": 0, "atoms": [{"atom": "Si181", "bonds_angstrom": {"O218": 1.62, "O206": 1.678, "C150": 1.941, "Si151": 2.427}, "bond_angles_degrees": [95.8, 103.2, 105.1, 107.0, 111.4, 130.3], "iao_charge": 1.23, "iao_charge_in_the_clean_stack": 1.65}, {"atom": "Si151", "bonds_angstrom": {"C152": 1.887, "C138": 1.903, "C158": 1.942, "Si181": 2.427}, "bond_angles_degrees": [88.6, 104.3, 107.3, 111.6, 112.0, 130.2], "iao_charge": 0.74, "iao_charge_in_the_clean_stack": 1.29}], "distances_across_the_defect_angstrom": {"Si181–Si151": 2.43}, "new_bonds_angstrom": {"Si151–Si181": 2.43}, "largest_move_of_a_host_atom_angstrom": {"within 5 Å": 0.44, "beyond": 0.21}, "included_correction_for_periodic_images_eV": 0.0}], "passivated_in_HSE06": [{"charge": "+1", "net_spin_moment_mu_B": 1, "atoms": [{"atom": "F248", "bonds_angstrom": {"Si181": 1.549}, "iao_charge": -0.49}, {"atom": "F249", "bonds_angstrom": {"Si151": 1.594}, "iao_charge": -0.52}, {"atom": "Si181", "bonds_angstrom": {"F248": 1.549, "O218": 1.578, "H162": 1.598, "O206": 1.604}, "bond_angles_degrees": [99.2, 102.7, 106.2, 109.4, 117.0, 119.2], "iao_charge": 1.78, "iao_charge_in_the_clean_stack": 1.65}, {"atom": "Si151", "bonds_angstrom": {"F249": 1.594, "C152": 1.858, "C158": 1.869, "C138": 1.881}, "bond_angles_degrees": [101.7, 107.7, 107.8, 111.3, 113.2, 115.2], "iao_charge": 1.36, "iao_charge_in_the_clean_stack": 1.29}, {"atom": "C150", "bonds_angstrom": {"Si149": 1.821, "Si145": 1.864, "Si131": 1.883}, "bond_angles_degrees": [105.6, 114.2, 122.2], "iao_charge": -0.83, "iao_charge_in_the_clean_stack": -1.1}], "distances_across_the_defect_angstrom": {"Si181–Si151": 4.4}, "new_bonds_angstrom": {"Si151–F249": 1.59, "H162–Si181": 1.6, "Si181–F248": 1.55}, "broken_bonds_angstrom": {"C150–Si181": 3.27}, "largest_move_of_a_host_atom_angstrom": {"within 5 Å": 1.86, "beyond": 0.12}, "hirshfeld_spins": {"C150": 0.6}, "hyperfine_couplings_MHz": [{"atom": "C150", "isotope": "C-13", "isotropic": 105.8, "principal_values": [39.7, 40.3, 237.3]}, {"atom": "Si149", "isotope": "Si-29", "isotropic": 38.3, "principal_values": [33.9, 39.5, 41.4]}, {"atom": "Si145", "isotope": "Si-29", "isotropic": 35.7, "principal_values": [32.9, 36.2, 38.0]}, {"atom": "C130", "isotope": "C-13", "isotropic": 23.2, "principal_values": [17.8, 18.0, 33.8]}], "localised_orbitals": [{"eV": 1.37, "spin": "down", "filling": 0.0, "share_on_the_near_atoms": 0.77, "largest_shares": {"C150": 0.56}}], "included_correction_for_periodic_images_eV": 0.1}, {"charge": "0", "net_spin_moment_mu_B": 0, "atoms": [{"atom": "F248", "bonds_angstrom": {"Si181": 1.602}, "iao_charge": -0.55}, {"atom": "F249", "bonds_angstrom": {"Si151": 1.59}, "iao_charge": -0.51}, {"atom": "Si181", "bonds_angstrom": {"F248": 1.602, "O218": 1.605, "O206": 1.671, "C150": 1.876}, "bond_angles_degrees": [97.7, 101.9, 102.1, 111.1, 112.6, 130.2], "iao_charge": 1.68, "iao_charge_in_the_clean_stack": 1.65}, {"atom": "Si151", "bonds_angstrom": {"F249": 1.59, "C158": 1.858, "C152": 1.858, "C138": 1.866}, "bond_angles_degrees": [103.2, 104.9, 109.0, 111.9, 113.3, 114.3], "iao_charge": 1.35, "iao_charge_in_the_clean_stack": 1.29}], "distances_across_the_defect_angstrom": {"Si181–Si151": 3.78}, "new_bonds_angstrom": {"Si151–F249": 1.59, "Si181–F248": 1.6}, "largest_move_of_a_host_atom_angstrom": {"within 5 Å": 0.84, "beyond": 0.2}, "included_correction_for_periodic_images_eV": 0.0, "near_atoms_angstrom": {"Si181": [-1.11, -0.46, 0.02], "O218": [-0.59, 0.44, 1.24], "F249": [1.37, 0.44, -0.36], "O206": [-0.04, -1.68, -0.37], "C150": [-1.78, 0.03, -1.66], "F248": [-2.42, -1.05, 0.74], "Si151": [1.94, 0.86, -1.78], "Si170": [-0.64, 0.06, 2.81], "O213": [-0.63, 2.85, -0.52], "Si149": [-1.87, -1.89, -1.94], "C138": [0.97, 0.15, -3.21], "Si168": [0.89, 3.41, -0.27], "O233": [-1.19, -1.41, 3.11], "O236": [1.57, 3.1, 1.17], "O197": [3.05, -2.08, -0.32], "H162": [-2.58, -2.54, -0.83], "C152": [1.85, 2.72, -1.74], "C158": [3.67, 0.18, -1.82], "O216": [4.18, 0.01, 0.93], "O242": [-4.47, 0.66, -0.45], "O205": [-5.08, -1.98, -0.3]}}], "higher_forms_with_the_passivant": {"charge 0": {"r²SCAN": [{"eV_higher": 0.71, "net_spin_moment_mu_B": 0, "new_bonds_angstrom": {"Si151–F249": 1.59, "Si181–F248": 1.58}}, {"eV_higher": 1.01, "net_spin_moment_mu_B": 0, "new_bonds_angstrom": {"Si151–F249": 1.61, "Si155–O206": 1.65, "Si181–O213": 1.74, "Si181–F248": 1.58}, "broken_bonds_angstrom": {"Si181–O206": 4.35}}, {"eV_higher": 1.69, "net_spin_moment_mu_B": 0, "new_bonds_angstrom": {"Si151–F249": 1.6, "H162–Si181": 1.56, "Si181–F248": 1.57}, "broken_bonds_angstrom": {"C150–Si181": 3.1}}]}}, "charges_tried_and_not_held_with_the_passivant": {"HSE06": {"+2": "a hole lay in the stack's own filled states, wholly or in part"}, "r²SCAN": {"+4": "a hole lay in the stack's own filled states, wholly or in part", "+3": "a hole lay in the stack's own filled states, wholly or in part", "+2": "a hole lay in the stack's own filled states, wholly or in part"}}, "run_times": ["r²SCAN relaxation in our DFT code, 28 runs (246 to 248 atoms): 31 to 477 s each on 16 vCPUs (AMD EPYC, AMD EPYC 9755, Intel Xeon, Intel Xeon 6975P-C).", "search of the defect's forms with the learned potential PET-MAD, 6 runs (246 to 248 atoms): 263 to 559 s each on 16 vCPUs (AMD EPYC, Intel Xeon).", "r²SCAN single point with a search for lower states in our DFT code, 8 runs (246 to 248 atoms): 78 to 397 s each on 16 vCPUs (AMD EPYC, Intel Xeon, Intel Xeon 6975P-C).", "r²SCAN rough single points on the proposed forms in our DFT code, 14 runs (246 to 248 atoms): 22 to 363 s each on 16 vCPUs (AMD EPYC, AMD EPYC 9755, Intel Xeon, Intel Xeon 6975P-C).", "relaxations with a learned potential, and not DFT, 10 runs (246 to 248 atoms): 7 to 18 s each on one shared H100.", "HSE06 relaxation in our DFT code, 8 runs (246 to 248 atoms): 175 to 1,344 s each on 16 vCPUs (AMD EPYC, AMD EPYC 9755, Intel Xeon).", "HSE06 single point with a search for lower states in our DFT code (247 atoms): 29 s on one H200.", "HSE06 single point with a search for lower states in our DFT code, 7 runs (246 to 248 atoms): 619 to 1,730 s each on 16 vCPUs (AMD EPYC, AMD EPYC 9755, Intel Xeon, Intel Xeon Platinum 8488C).", "HISS single point with a search for lower states in our DFT code, 3 runs (246 atoms): 40 to 72 s each on one H100.", "HISS single point with a search for lower states in our DFT code (247 atoms): 47 s on one H200.", "TASK single point with a search for lower states in our DFT code, 3 runs (246 atoms): 10 to 19 s each on one H100.", "TASK single point with a search for lower states in our DFT code, 3 runs (247 to 248 atoms): 69 to 432 s each on 16 vCPUs (AMD EPYC, AMD EPYC 9755, Intel Xeon).", "r²SCAN relaxation in our DFT code, 14 runs (248 atoms): 11 to 52 s each on one H100.", "HISS single point with a search for lower states in our DFT code, 2 runs (248 atoms): 1,814 to 2,354 s each on 16 vCPUs (Intel Xeon)."]}